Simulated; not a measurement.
{"formula": "Ba2SrPd2", "space_group": "P4/mbm", "property": "Bader charges", "method": {"name": "r²SCAN, with Bader's analysis of the density", "program": "our DFT code", "known_error": "In our tests on over 100 crystals, our DFT code's and VASP's mean charges of an element differed by 0.01 e in the median, and by about 0.3 e at most, in perchlorates, where our DFT code's match a calculation with all the electrons."}, "notes": ["A Bader charge is not an oxidation state: in a salt it's usually smaller, and in an alloy it also counts how the atoms share the space.", "Our own script averages the atoms' charges, and gives any maximum of the density on a bond between two like atoms of a non-metal or metalloid to those atoms.", "Electrons between the atoms, as in an electride, count as an atom's unless the density has a maximum there."], "structure": {"cell": {"a": 8.427, "c": 4.679}, "sites": [["Ba", "4g", 0.1611, 0.6611, 0], ["Sr", "2b", 0, 0, 0.5], ["Pd", "4h", 0.3772, 0.8772, 0.5]], "relaxed_in": "r²SCAN", "starting_structure": "a calculated one from the Open Quantum Materials Database"}, "values": {"mean_charges_e": {"Ba": 1.05, "Sr": 0.77, "Pd": -1.43}, "mean_basin_volumes_Å3": {"Ba": 30.7, "Sr": 31.4, "Pd": 36.6}}, "ground_state": {"method": "r²SCAN", "program": "our DFT code", "energy_above_hull_meV_per_atom": 43, "magnetic_order": "none"}, "run_times": {"this_property": ["Our DFT code, r²SCAN single point with Bader charges (10 atoms, 252 k-points): 30 s on 4 vCPUs (AMD EPYC)."]}}